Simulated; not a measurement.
{"formula": "LaGaGe2", "space_group": "P-3m1", "property": "electric field gradients and quadrupole couplings", "method": {"name": "r²SCAN", "program": "dft", "known_error": "In our tests on 74 crystals, 83 quadrupole couplings of various elements lay typically 10% from the measured ones, and within 25% four times in five, though small ones can be far off."}, "notes": ["The gradients are for atoms at rest. Vzz is the tensor's principal value of largest size. A coupling is the size of eQVzz/h, for the isotope's tabulated quadrupole moment Q (Stone, IAEA, INDC(NDS)-0833, 2021). A site's number counts its element's sites in the structure's order."], "caution": "Some of these results are doubtful; see the notes after them.", "structure": {"cell": {"a": 4.366, "c": 11.252}, "sites": [["La", "2c", 0, 0, 0.1907], ["Ga", "2d", "1/3", "2/3", 0.4103], ["Ge", "2d", "1/3", "2/3", 0.0163], ["Ge", "2d", "1/3", "2/3", 0.6377]], "relaxed_in": "r²SCAN", "starting_structure": "a calculated one, made by putting other elements into a structure from the Materials Project or the Crystallography Open Database and relaxing it with the learned potential PET-OMat"}, "values": {"sites": {"La": {"Vzz_1e21_V_per_m2": 0.59, "asymmetry": 0.0, "isotope": "139La", "quadrupole_coupling_size_MHz": 2.94, "highest_NQR_line_MHz": 0.629}, "Ga": {"Vzz_1e21_V_per_m2": -1.68, "asymmetry": 0.0, "Vzz_axis": "along c (towards a neighbouring Ge)", "isotope": "69Ga", "quadrupole_coupling_size_MHz": 6.96, "highest_NQR_line_MHz": 3.48}, "Ge1": {"Vzz_1e21_V_per_m2": -10.8, "asymmetry": 0.0, "isotope": "73Ge", "quadrupole_coupling_size_MHz": 51.3, "highest_NQR_line_MHz": 8.55}, "Ge2": {"Vzz_1e21_V_per_m2": -4.71, "asymmetry": 0.0, "isotope": "73Ge", "quadrupole_coupling_size_MHz": 22.3, "highest_NQR_line_MHz": 3.72}}}, "ground_state": {"method": "r²SCAN", "program": "dft", "energy_above_hull_meV_per_atom": 64, "magnetic_order": "none"}, "notes_on_the_results": {"notes": ["By Löwdin's projections, Ga's p orbital along the axis of Vzz holds 0.65 electrons, and the two across it 0.62 each on average. These counts move charge from anions to cations, so they compare only between sites with like neighbours, and to about 0.03 electron. In our tests an imbalance of under 0.2 electron followed the gradient poorly.", "At La, Ge1 and Ge2, a coarser mesh of k-points may change the gradient by up to a quarter, or by 0.04 × 10²¹ V/m² where it is small."]}, "run_times": {"this_property": ["r²SCAN single point with electric field gradients, 2 runs (8 atoms): 8 s (1,125 k-points) and 23 s (2,888 k-points) on 16 vCPUs (AMD EPYC).", "r²SCAN single point (8 atoms, 605 k-points): 23 s on 4 vCPUs (AMD EPYC).", "Together these used 9.8 vCPU-minutes."]}}